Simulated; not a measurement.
{"formula": "Tl3U2PuS6", "space_group": "C2/m", "property": "magnetic ground state among collinear orders", "method": {"name": "r²SCAN+rVV10", "program": "dft", "known_error": "On compounds of Ce, Yb and the actinides in our tests, it told rightly whether a magnet has a net moment or is an antiferromagnet in 29 of 41, and gave moments to 30 of 43 that have no magnetic order."}, "notes": ["The moments are spins alone, and a site's is that within a sphere whose radius is about 0.4 of its atom's shortest bond.", "A label such as S1 counts that element's sites, in the structure's order.", "The values with spin–orbit coupling rest on a further run, with no atom moved and the spins started along c. All the others leave it out. A small change in an actinide's spin doesn't show that the coupling matters little.", "A partly filled 5f shell has several states in r²SCAN, and a calculation can end in one that is up to 0.1 eV per atom above the lowest, with another gap and another ranking of the magnetic orders.", "The moments on uranium and plutonium are the spins alone, without the orbital moment, which opposes the spin and is usually as large or larger. The real moments on uranium and plutonium, and their order, may be quite different, or they may vanish. With five 5f electrons plutonium's real moment is about 1 μB at most, and with six it is zero, so a larger spin here doesn't mean a larger real moment.", "r²SCAN puts the filled 5f levels of uranium and plutonium too high and the empty ones too low, so the real gap may be much wider than r²SCAN's."], "structure": {"cell": {"a": 7.057, "b": 12.189, "c": 7.847, "beta": 107.21}, "sites": [["Tl", "2a", 0, 0, 0], ["Tl", "4g", 0, 0.3346, 0], ["U", "4h", 0, 0.167, 0.5], ["Pu", "2d", 0, 0.5, 0.5], ["S", "4i", 0.2311, 0, 0.7029], ["S", "8j", 0.2369, 0.3321, 0.7047]], "relaxed_in": "r²SCAN+rVV10", "starting_structure": "a calculated one from the Alexandria database"}, "values": {"magnetic_order": "antiferromagnetic", "kind_of_order_is_decided_in_this_method": true, "net_moment_μB_per_formula_unit": 0.0, "site_moments_μB": {"U": [2.43, -2.43], "Pu": [4.89, -4.89], "S1": [0.04, -0.04], "S2": [0.04, -0.04]}, "with_spin_orbit": {"sizes_of_spin_moments_μB": {"U": 2.28, "Pu": 4.69}}, "without_it_on_the_same_k_points": {"sizes_of_spin_moments_μB": {"U": 2.43, "Pu": 4.89}}, "list_of_orders": null}, "ground_state": {"method": "r²SCAN+rVV10", "program": "dft", "energy_above_hull_meV_per_atom": 39}, "notes_on_the_results": {"notes": ["The search for the band edges with spin–orbit coupling has an SCF of its own, which ended 0.013 meV per atom below a first run's. So the values with the coupling are the search's. The two states lie too close to rank, and their gaps may differ.", "Spins are parallel out to 7.06 Å, and opposed in all of the Pu–Pu pairs at 7.85 Å and in all of the U–U pairs at 7.85 Å. The spins form alternating (001) layers, 7.5 Å apart.", "This is the lowest state found from 15 collinear starts. With the two compared states relaxed and with the full k-points, this state lies 1.8 meV per U or Pu atom below parallel spins.", "The runs that ranked the magnetic orders may have filled the f orbitals differently, so the energies of the first, rougher runs aren't listed."]}}